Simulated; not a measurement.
{"formula": "PbTe", "space_group": "Fm-3m", "property": "effective masses", "method": {"name": "r²SCAN+rVV10 without spin–orbit coupling or phonons, as the bare bands' conductivity masses, averaged over each edge's carriers at 300 K", "program": "The DFT code and BoltzTraP2 26.3.1", "known_error": "In our tests on two lead chalcogenides, of whose gaps spin–orbit coupling takes much, masses without it were about four times the measured ones or more."}, "notes": ["The distance to the next band is the least at one k-point, among the states within 0.1 eV of the edge.", "The remaining notes are on the crystal's structure and ground state.", "The ground state's two gaps alone don't show whether spin–orbit coupling has inverted the bands.", "Without spin–orbit coupling, the gap in r²SCAN+rVV10 of a compound of Pb, Bi or Po can be far wider than the real one, as it is in PbTe and Bi₂Te₃.", "With spin–orbit coupling a gap in r²SCAN+rVV10 is usually too narrow, unless the bands are inverted, so it needn't be nearer the real one than the gap without."], "caution": "Some of these results are doubtful; see the notes after them.", "values": {"electron_mass_mₑ": 0.19, "electron_density_of_states_mass_mₑ": 0.48, "effective_density_of_conduction_states_at_300_K_per_cm3": 8.4e+18, "conduction_bottom_at": "L", "distance_to_the_next_conduction_band_eV": 0.35, "hole_mass_mₑ": 0.14, "hole_density_of_states_mass_mₑ": 0.45, "effective_density_of_valence_states_at_300_K_per_cm3": 7.5e+18, "valence_top_at": "L", "distance_to_the_next_valence_band_eV": 0.86}, "measured": ["The measured electron mass is 0.024 mₑ, the transverse mass, at 4 K (quoted by Egerton, thesis, 1968).", "The measured hole mass is 0.022 ± 0.003 mₑ, the transverse mass, at 4 K (quoted by Egerton, thesis, 1968).", "Measured: electron mass 0.22 m_e (mean value).", "Measured: electron mass 0.21 m_e (halite, density-of-states).", "Measured: electron mass 0.22 m_e (cubic, 298 K).", "Measured: hole mass 0.2 m_e (halite, 300 K).", "Measured: hole mass 0.14 m_e (halite, density-of-states)."], "structure": {"cell": {"a": 6.492}, "sites": [["Pb", "4a", 0, 0, 0], ["Te", "4b", 0.5, 0.5, 0.5]], "relaxed_in": "r²SCAN+rVV10", "starting_structure": "a measured one from the Crystallography Open Database"}, "ground_state": {"method": "r²SCAN+rVV10", "program": "dft", "energy_above_hull_meV_per_atom": 0, "magnetic_order": "none"}, "notes_on_the_results": {"notes": ["Spin–orbit coupling, which is left out, takes much of HSE06's gap, so the real masses may be far from these, and even several times lighter.", "Spin–orbit coupling may invert these bands, which would make these masses false."]}, "run_times": {"this_property": ["r²SCAN+rVV10 single point with band energies, 6 runs (2 atoms, 5×5×5 k-mesh): from 3 s (bands at 142 k-points) to 8 s (bands at 320 k-points) on 4 vCPUs (Intel Xeon), summing to 33 s.", "BoltzTraP2, band interpolation and Boltzmann transport (2 atoms, 4 bands, 675 irreducible k-points): 57 s on 4 vCPUs (AMD EPYC).", "Together these used 6.0 vCPU-minutes."]}}